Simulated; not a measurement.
{"formula": "BaCu3V2O8(OH)2", "space_group": "P-1", "property": "magnetic ordering temperature, exchange couplings and magnons", "method": {"name": "r²SCAN+U (U = 3 eV on Cu and 1 eV on V) fit to collinear orders' energies, with a classical Monte Carlo", "program": "The DFT code and UppASD 6.0.2", "known_error": "Our tests had too few crystals with such spins to give its error."}, "notes": ["These values belong to the calculated collinear order, which may well not be the real one, and another order would have others.", "The couplings are from the energies of collinear orders, with the relaxed crystal held. 26 runs were made, in cells of up to 36 atoms. The k-meshes have 24 to 48 points.", "Without a U, this fit gave KCuF₃ five times its measured temperature, so with spins on Cu its temperatures may be far too high.", "The model leaves out anisotropy, which can hold a collinear order against a small gain.", "The Curie–Weiss temperature is much rougher than an ordering temperature, and can have the wrong sign where couplings compete.", "A coupling's neighbours are the number of such pairs that an atom of its first site has, on average.", "With the same couplings, quantum spins S would have mean-field and Curie–Weiss temperatures (S + 1)/S times as large as these classical ones.", "With a U the couplings and magnons may still be too strong. Classical spins order too low, which can hide that in the temperature.", "An element's sites are numbered as they come in the structure.", "The remaining notes are on the crystal's structure and ground state.", "In our tests on ten oxides and oxychlorides of divalent Cu, the gap in r²SCAN with a U missed measured ones by 0.4 eV on average, and was from 1.0 too narrow to 0.4 too wide.", "r²SCAN+U can choose the wrong magnetic order, or give one to a crystal that really has none.", "With a U, an order of the d orbitals can distort a crystal far more than it really does."], "caution": "Some of these results are doubtful; see the notes after them.", "values": {"curie_temperature_K": null, "mean_field_temperature_K": null, "curie_weiss_temperature_K": -15, "model_keeps_the_order": false, "magnon_bandwidth_meV": null, "mean_spins_with_what_they_induce_μB": {"Cu3": 1.0, "Cu2": 1.0, "Cu1": 1.0}, "chief_couplings": [{"pair": "Cu3–Cu2", "distance_Å": 2.92, "neighbours": 2, "spins": "parallel", "J_meV": 2.3}, {"pair": "Cu3–Cu2", "distance_Å": 5.2, "neighbours": 2, "spins": "parallel", "J_meV": 0.04}, {"pair": "Cu2–Cu1", "distance_Å": 2.98, "neighbours": 2, "spins": "opposed", "J_meV": -4.38}, {"pair": "Cu2–Cu1", "distance_Å": 5.1, "neighbours": 2, "spins": "opposed", "J_meV": 0.04}, {"pair": "Cu3–Cu1", "distance_Å": 2.98, "neighbours": 2, "spins": "opposed", "J_meV": 0.89}, {"pair": "Cu3–Cu1", "distance_Å": 5.09, "neighbours": 2, "spins": "opposed", "J_meV": 0.16}, {"pair": "Cu3–Cu3", "distance_Å": 5.85, "neighbours": 2, "spins": "parallel", "J_meV": -1.34}, {"pair": "Cu3–Cu3", "distance_Å": 5.97, "neighbours": 2, "spins": "parallel", "J_meV": -0.4}, {"pair": "Cu2–Cu2", "distance_Å": 5.85, "neighbours": 2, "spins": "parallel", "J_meV": -1.24}, {"pair": "Cu2–Cu2", "distance_Å": 5.95, "neighbours": 2, "spins": "parallel", "J_meV": -0.1}, {"pair": "Cu1–Cu1", "distance_Å": 5.95, "neighbours": 2, "spins": "parallel", "J_meV": -0.13}, {"pair": "Cu1–Cu1", "distance_Å": 5.97, "neighbours": 2, "spins": "parallel", "J_meV": -0.57}]}, "structure": {"cell": {"a": 5.846, "b": 5.954, "c": 7.637, "alpha": 67.76, "beta": 88.39, "gamma": 60.77}, "sites": [["Ba", "1a", 0, 0, 0], ["Cu", "1b", 0, 0, 0.5], ["Cu", "1g", 0, 0.5, 0.5], ["Cu", "1h", 0.5, 0.5, 0.5], ["V", "2i", 0.3911, 0.197, 0.2309], ["O", "2i", 0.2009, 0.5931, 0.623], ["O", "2i", 0.2491, 0.9879, 0.3106], ["O", "2i", 0.2719, 0.0129, 0.7051], ["O", "2i", 0.2717, 0.4582, 0.3239], ["O", "2i", 0.3096, 0.3597, 0.9899], ["H", "2i", 0.2424, 0.5026, 0.7684]], "relaxed_in": "r²SCAN+U (U = 3 eV on Cu and 1 eV on V)", "starting_structure": "a calculated one from the Materials Project"}, "ground_state": {"method": "r²SCAN+U", "program": "dft", "energy_above_hull_meV_per_atom": 0, "magnetic_order": "ferrimagnetic"}, "notes_on_the_results": {"notes": ["They are fitted to E = −Σ J e·e over pairs of unit vectors, so a positive J favours parallel spins. There are 16 couplings, out to 7.1 Å, which take in those of longer bonds. Of the couplings, 4 are too small to tell from none, and taken as none. The fit misses the energies by 0.02 meV per spin, where those energies span 10 meV per spin. One of the orders lies 1.6 meV per spin below the calculated order.", "All of one atom's couplings add up to: Cu3 −0.92, Cu2 +10.7, Cu1 +5.18 meV. In such a sum each counts as positive where it favours this order. In the model, parallel spins lie 4.4 meV per spin above this order, with the structure held.", "Cooled in UppASD, the model ends in a spiral or canted state, 1.6 meV per spin below this order. That gain is 39.6% of the cooled state's energy. In that state the Cu3–Cu2 pairs at 2.92 Å that are parallel in this order have a mean cosine of +0.29, and the Cu3–Cu3 pairs at 5.85 Å that are parallel in this order have a mean cosine of −0.71.", "In a classical Monte Carlo (UppASD) the cooled state orders at 8.4 K, against 40 K in mean field. Since that state isn't the collinear order that was calculated, neither of its temperatures is given as a value. In one direction its order has next to no stiffness, since its layers or chains are hardly coupled or since couplings cancel, and a lone layer or chain of such spins never quite orders. So the Monte Carlo's figure is only an estimate: the temperature at which the order spreads across the finite sample that was simulated, or across one of its layers. Whether and where the real crystal orders would depend on its anisotropy and on quantum fluctuations, which are left out. In a ferrimagnet the Curie–Weiss temperature describes only the susceptibility far above the transition, and says little about the transition itself.", "The remaining notes are on the crystal's structure and ground state.", "The crystal's relaxation began in space group C2/m with 18 atoms in the primitive cell, and didn't keep that symmetry."]}, "run_times": {"this_property": ["r²SCAN+U single point, 26 runs (spin-polarised): from 12 s (18 atoms, 48 k-points) to 48 s (36 atoms, 24 k-points) on 16 vCPUs (AMD EPYC), summing to 13 min.", "UppASD, classical Heisenberg Monte Carlo temperature scan with the model's ground state (3 spins and 18 couplings per cell, supercells of some thousands of spins): 1.7 min on 16 vCPUs (Intel Xeon).", "Together these used 3.9 vCPU-hours."]}}